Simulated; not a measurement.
{"formula": "RhPdGe2", "space_group": "Pmc2_1", "property": "phonon-limited electrical resistivity", "method": {"name": "Harmonic phonons and their coupling to the electrons by linear response in r²SCAN, without spin–orbit coupling, and then the Boltzmann equation, whose result our own script scales to the converged plasma energy", "program": "dft", "known_error": "In our tests it gave 0.35 to 1.6 times the measured resistivities of 37 compounds, and typically 0.85 times."}, "notes": ["The mesh of phonons stands for a supercell 11 Å wide. The electrons' smearing of 0.4 eV, with which the phonons were calculated, can hide a weak charge-density wave. For the sums over the Fermi surface, the phonons and their coupling were interpolated onto a much denser mesh.", "The resistivity that is given without an axis is the inverse of the conductivity's mean over directions, the mean free path is a mean too, and the plasma energy a root mean square.", "In our tests on 20 superconductors, λ in r²SCAN was typically 1.5 times the value inferred from experiment."], "caution": "Some of these results are doubtful; see the notes after them.", "values": {"resistivity_300K_microohm_cm": 45, "resistivity_by_axis_300K_microohm_cm": {"a": 27, "b": 83, "c": 56}, "resistivity_rise_300K_percent_per_K": 0.35, "resistivity_77K_microohm_cm": 8.4, "resistivity_of_8nm_wire_along_best_of_three_axes_300K_microohm_cm": 38, "current_weighted_mean_free_path_300K_nm": 5.5, "drude_lifetime_300K_fs": 8.2, "electronic_thermal_conductivity_by_wiedemann_franz_300K_W_per_m_K": 16, "plasma_energy_eV": 3.6, "plasma_energy_by_axis_eV": {"a": 4.9, "b": 2.4, "c": 3.2}, "root_mean_square_fermi_speed_1e6_m_per_s": 0.47, "states_of_both_spins_at_fermi_level_per_eV_per_atom": 0.36, "electron_phonon_coupling_lambda": 0.49, "transport_electron_phonon_coupling": 0.58, "phonon_energy_below_which_half_of_the_transport_coupling_lies_meV": 11, "phonon_energy_below_which_half_of_the_resistivity_at_77K_lies_meV": 9.1}, "structure": {"cell": {"a": 3.52, "b": 6.305, "c": 5.622}, "sites": [["Rh", "2a", 0, 0.0524, 0], ["Pd", "2b", 0.5, 0.4442, 0.0035], ["Ge", "2a", 0, 0.3175, 0.3177], ["Ge", "2b", 0.5, 0.1629, 0.6931]], "relaxed_in": "r²SCAN", "starting_structure": "a calculated one from the Open Quantum Materials Database"}, "ground_state": {"method": "r²SCAN", "program": "dft", "energy_above_hull_meV_per_atom": 0, "magnetic_order": "none"}, "notes_on_the_results": {"notes": ["The density of states is averaged over much less than 0.1 eV, and a mean over that range differs from it.", "In μΩ cm, the resistivity is 1207 times the transport coupling, λ_tr, over the square of the plasma energy in eV, times 0.97 for how fully 300 K excites the phonons, and times 0.87 for the rest: the current favours the states that scatter least, and the bands change within kT of the Fermi level. The rise with temperature and the value at 77 K are by Ziman's formula, which at 77 K lay 10 to 80% above the full Boltzmann equation in our tests.", "The wire is a square one along a, the best of three directions at right angles, whose walls scatter every electron diffusely. Wires in other directions may differ: in our two tests on cubic metals, they gave up to 7% more in NiAl, and about twice as much in ReO₃.", "The mean free path isn't scaled to the converged plasma energy, and its convergence with the mesh for the Fermi surface wasn't checked. With an eighth of the points on the mesh for the Fermi surface, the resistivity comes out 1% lower, and changes by up to 2% along single directions, and the wire's differs by 1%. The density of states on the mesh for the Fermi surface is 5% above the converged one, so λ is probably about as much too high. The figure that is given for the states at the Fermi level is the converged one, and not the mesh's. The phonons' own mesh wasn't refined. At q = (0, 0, 0.5), q = (0, 0.5, 0.5), q = (0.5, 0, 0) and q = (0.5, 0.5, 0) in the reciprocal axes of the cell that is given, where a distortion would double the primitive cell, the phonons are merely interpolated, so an instability there could be missed.", "The Fermi level lies on a narrow peak, where the density of states is 28% above its mean over about 0.2 eV either way. The smeared phonons don't feel that peak, and scattering would wash it out, so λ may be too high."]}, "run_times": {"this_property": ["r²SCAN single point, 2 runs (8 atoms): 11 s (72 k-points) and 49 s (672 k-points) on 4 vCPUs (Intel Xeon).", "r²SCAN relaxation (8 atoms, 320 k-points, 6 steps): 8 s on 16 vCPUs (AMD EPYC).", "r²SCAN DFPT electron–phonon coupling with its ground state, Boltzmann resistivity and Eliashberg equations (8 atoms, 324 k-points, 12-point q-mesh, 6,144-point fine k- and q-mesh): 24 min on 60 vCPUs (Intel Xeon).", "Together these used 24 vCPU-hours."]}}